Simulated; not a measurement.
{"formula": "KHgAuSe2", "space_group": "P2/c", "property": "band gap", "method": {"name": "HSE06, without phonons or spin–orbit coupling, but for the values that name the coupling", "program": "dft", "known_error": "In our tests on 150 semiconductors to which it gave 1 to 4 eV, HSE06 missed the measured gap by 0.3 eV on average, and was up to about 1 eV too narrow in ionic ones."}, "notes": ["HSE06's band edges were sought on its k-mesh, at points where the ground state's bands lie at or near their edges, and where its own levels pointed to a narrower gap. So a place that symmetry doesn't fix is usually taken from those bands, and is only rough.", "The change that spin–orbit coupling makes to the gap is from HSE06 made self-consistent with it.", "Coordinates of k are in the reciprocal axes of the conventional cell."], "structure": {"cell": {"a": 6.861, "b": 5.669, "c": 7.539, "beta": 105.8}, "sites": [["K", "2e", 0, 0.3069, 0.25], ["Hg", "2f", 0.5, 0.0157, 0.25], ["Au", "2b", 0.5, 0.5, 0], ["Se", "4g", 0.2462, 0.1919, 0.9417]], "relaxed_in": "r²SCAN+rVV10", "starting_structure": "a calculated one from the Alexandria database"}, "values": {"band_gap_eV": 1.99, "gap_type": "indirect", "valence_top_at": "zone-boundary point k = (0.5, 0.5, 0)", "conduction_bottom_at": "near k = (0, 0.07, 0)", "least_direct_gap_eV": 2.6, "least_direct_gap_at": "near k = (0.44, 0.5, −0.33)", "band_gap_with_spin_orbit_eV": 1.97, "least_direct_gap_with_spin_orbit_eV": 2.56}, "ground_state": {"method": "r²SCAN+rVV10", "program": "dft", "energy_above_hull_meV_per_atom": 31, "band_gap_eV": 1.47, "band_gap_with_spin_orbit_eV": 1.44, "magnetic_order": "none"}, "run_times": {"this_property": ["HSE06 single point with band energies, 2 runs (10 atoms): 8 s (18 k-points, bands at 3 k-points) and 18 s (54 k-points, bands at 9 k-points) on 16 vCPUs (AMD EPYC).", "HSE06+SOC single point with band energies (10 atoms, 18 k-points, bands at 3 k-points): 37 s on 32 vCPUs (AMD EPYC).", "Together these used 27 vCPU-minutes."]}}